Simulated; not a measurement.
{"formula": "AgNi(SO4)F", "space_group": "P-1", "property": "orbital make-up of the electronic states", "method": {"name": "r²SCAN+U (U = 2.4 eV on Ni), with Löwdin's projections of the states", "program": "our DFT code", "known_error": "In our tests on eleven compounds of Cr to Ni, VASP's U, which acts on other orbitals than our DFT code's, gave the d states 1 to 9 points more of the valence edge, in one made the lowest empty state another band's, and moved the d states' centre up by up to 0.4 eV and the anion's p down by up to 0.6 in the five where those were compared, while another choice of orbitals often changes a share by 10 to 60% of itself."}, "notes": ["Our DFT code projects the states on free atoms' orbitals, made orthogonal by Löwdin's method, and our own script averages over energy, so counts and shares are approximate.", "A shell's centre is the mean energy of the middle 80% of its filled states, over all its element's atoms, and its marks are the means around their 10% and 90% points. Its count includes its share of the bonds, so a formally empty shell has one too.", "What a shell has below the lowest energy that is counted, as in the 2s bands of N, O and F, is left out, so its count can be short.", "Energies are from the valence-band top, and states are counted down to −12 eV. A shell may have gaps between its marks, so its centre is a mean and needn't be a level. Weight in a distant band can pull a mark far out, and the centre too.", "The U lowers the filled states of the shell that it acts on and raises the empty ones, so these figures depend on its size.", "The shares of the highest filled and the lowest empty state are means over any states that are degenerate with them. Those within 0.3 eV can differ, since a flatter band nearby can outweigh that state.", "The rest of the states lies in shells that aren't named, such as most elements' outer s, or in no orbital, as between the atoms. At the lowest empty state it is so large that the named shells are a poor description. Most metals' empty p shells aren't projected on, so their neighbours' counts and shares take in part of that weight.", "The remaining notes are on the crystal's structure and ground state.", "In our tests on oxides of divalent Mn or Ni, the gap in r²SCAN with a U was mostly too narrow, by up to 1.8 eV.", "r²SCAN+U can choose the wrong magnetic order, or give one to a crystal that really has none."], "values": {"filled_shells": {"Ag 4d": {"electrons_per_atom": 9.9, "centre_eV": -0.82, "lower_mark_eV": -2.6, "upper_mark_eV": -0.1}, "Ni 3d": {"electrons_per_atom": 8.2, "centre_eV": -3.07, "lower_mark_eV": -5.8, "upper_mark_eV": -1.5}, "S 3p": {"electrons_per_atom": 1.2, "centre_eV": -7.24, "lower_mark_eV": -8.0, "upper_mark_eV": -3.8}, "O 2p": {"electrons_per_atom": 4.9, "centre_eV": -4.06, "lower_mark_eV": -8.1, "upper_mark_eV": -1.1}, "F 2p": {"electrons_per_atom": 5.7, "centre_eV": -4.24, "lower_mark_eV": -6.1, "upper_mark_eV": -1.7}}, "shares_within_0.3_eV_of_the_valence_band_top_percent": {"Ag 4d": 68, "O 2p": 24, "F 2p": 4, "Ni 3d": 1, "the rest": 2}, "shares_within_0.3_eV_of_the_conduction_band_bottom_percent": {"Ni 3d": 86, "O 2p": 6, "S 3p": 1, "the rest": 7}, "shares_of_the_highest_filled_state_percent": {"Ag 4d": 65, "O 2p": 27, "F 2p": 6, "Ni 3d": 1, "the rest": 1}, "shares_of_the_lowest_empty_state_percent": {"Ni 3d": 17, "O 2p": 2, "Ag 4d": 1, "the rest": 79}}, "structure": {"cell": {"a": 5.439, "b": 5.538, "c": 7.182, "alpha": 107.72, "beta": 102.85, "gamma": 104.92}, "sites": [["Ag", "2i", 0.3445, 0.6619, 0.2089], ["Ni", "1a", 0, 0, 0], ["Ni", "1b", 0, 0, 0.5], ["S", "2i", 0.3113, 0.6831, 0.7311], ["O", "2i", 0.1115, 0.6871, 0.8428], ["O", "2i", 0.2445, 0.4072, 0.5788], ["O", "2i", 0.3192, 0.8771, 0.6254], ["O", "2i", 0.4185, 0.2395, 0.1154], ["F", "2i", -0.041, 0.1156, 0.7701]], "relaxed_in": "r²SCAN+U (U = 2.4 eV on Ni)", "starting_structure": "a calculated one from the Open Quantum Materials Database"}, "ground_state": {"method": "r²SCAN+U", "program": "our DFT code", "energy_above_hull_meV_per_atom": 19, "magnetic_order": "antiferromagnetic"}, "run_times": {"this_property": ["Our DFT code, r²SCAN+U single point with density of states (32 atoms, 48 k-points, 567-point k-mesh for the density of states, spin-polarised): 2.2 min on 16 vCPUs (AMD EPYC)."]}}